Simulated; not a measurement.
{"formula": "K3Mo10O30", "space_group": "C2/m", "property": "sound speeds, the Debye temperature, and rough estimates of the thermal conductivity", "method": {"name": "Christoffel's equation for sound, starting from the crystal as relaxed in BEEF-vdW", "program": "VASP 6.6.1", "run_in": "BEEF-vdW", "by_quantity": ["Debye temperature, longitudinal speed of sound, transverse speed of sound: BEEF-vdW, from the elastic constants"], "in_general": "The elastic constants, from strained cells in the ground state's own method, give the speeds and the Debye temperature. Cahill's model gives the conductivity of a glass, and Slack's formula a rough one for the crystal, with no scattering calculated and the anharmonicity guessed from Poisson's ratio. In our test on 51 measured crystals, with r²SCAN's elastic constants, Slack's was typically off by a factor of 2.6, either way. The ground state's own program gives the stresses. Our own scripts fit the elastic constants to them, and apply the published formulas."}, "caution": "Some of these results are doubtful; see the notes after them.", "structure": {"cell": {"a": 19.169, "b": 7.586, "c": 10.331, "beta": 120.04}, "sites": [["K", "2a", 0, 0, 0], ["K", "4i", 0.3146, 0, 0.7753], ["Mo", "4i", 0.2775, 0, 0.3328], ["Mo", "8j", 0.0758, 0.2451, 0.452], ["Mo", "8j", 0.1392, 0.2512, 0.8465], ["O", "4e", 0.25, 0.25, 0], ["O", "4i", 0.0779, 0, 0.4851], ["O", "4i", 0.1434, 0, 0.83], ["O", "4i", 0.1856, 0, 0.1725], ["O", "4i", 0.256, 0, 0.4753], ["O", "4i", 0.3449, 0, 0.1892], ["O", "4i", 0.4168, 0, 0.5142], ["O", "8j", 0.0388, 0.2522, 0.6479], ["O", "8j", 0.0931, 0.2784, 0.949], ["O", "8j", 0.094, 0.2449, 0.307], ["O", "8j", 0.1822, 0.2598, 0.6534]], "relaxed_in": "BEEF-vdW", "starting_structure": "a measured one from the Crystallography Open Database"}, "values": {"longitudinal_sound_speed_of_a_polycrystal_in_km/s": 4.67, "shear_sound_speed_of_a_polycrystal_in_km/s": 2.74, "Debye_mean_of_the_sound_speeds_in_km/s": 2.75, "highest_sound_speed_in_any_direction_in_km/s": 7.54, "lowest_sound_speed_in_any_direction_in_km/s": 1.93, "acoustic_impedance_of_a_polycrystal_in_MRayl": 18.6, "Debye_temperature_from_the_elastic_constants_in_K": 331, "least_lattice_thermal_conductivity_at_300_K_by_Cahill's_model_in_W/(m_K)": 0.84, "lattice_thermal_conductivity_at_300_K_by_Slack's_formula_in_W/(m_K)": null}, "notes_on_the_results": {"notes": ["Sound, from the elastic constants by VASP's BEEF-vdW: in a polycrystal 4.67 km/s lengthwise and 2.74 in shear, from a bulk modulus of 47.0 GPa, a shear modulus of 29.9 GPa and a density of 3.98 g/cm³. Its acoustic impedance is 18.6 MRayl.", "The three waves' speeds in km/s are 3.48, 2.50 and 2.41 along a; 7.54, 3.29 and 2.09 along b; 3.80, 2.42 and 2.39 along c. Over all directions they range from 1.93 to 7.54.", "Debye temperature: 331 K, from a mean speed of 2.75 km/s, which is over the single crystal's directions and weights the slowest waves most.", "Cahill's model gives 0.84 W/(m K) at 300 K for the conductivity that its lattice would have as a glass, which is roughly the least that it could have.", "In BEEF-vdW it is a metal, whose electrons carry and scatter heat, so Slack's estimate is left out.", "A strain moves atoms by up to 0.12 Å, so a constant may depend on the strain's size."]}, "run_times": {"this_calculation": ["The learned potential PET-OMat, finite-difference Hessian to precondition DFT's relaxation, 9 runs (43 atoms): 15 to 30 s each on 4 vCPUs (AMD EPYC), summing to 3.7 min.", "VASP, BEEF-vdW relaxation in a fixed cell for the elastic constants, 9 runs (43 atoms, 245 k-points): from 2.4 h (6 steps) to 12 h (13 steps) on 32 vCPUs, summing to 50 h.", "VASP, BEEF-vdW single point for the elastic constants (43 atoms, 245 k-points): 43 min on 32 vCPUs (AMD EPYC).", "Together these used 1611 vCPU-hours."]}}